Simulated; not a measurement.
{"subject": "Diffusion of S along the Σ3 (112)[1-10] symmetric tilt boundary of Al (fcc)", "series": ["Solutes and the host's own atoms diffusing along the Σ3 (112)[1-10] symmetric tilt boundary of Al (fcc), in which the moving element changes", "Diffusion of S along grain boundaries of Al (fcc), in which the boundary changes", "Diffusion of S along the Σ3 (112)[1-10] symmetric tilt boundary of metals, in which the host changes"], "method": "Plane-wave PAW r²SCAN, at a cutoff of 330 eV, with no spin–orbit coupling, zero-point energy, tunnelling or entropy. The periodic cell has 128 sites and one defect, 8.9 Å from its images. Its size is fixed, as are the atoms at its second boundary, 13.4 Å away. The perfect crystal's cell has 108 sites, and meshes that are about as dense. A learned potential proposed the defect's forms and the hops between them, some of several atoms at once, within about 4.5 Å of the boundary. An optimiser of ours then relaxed on r²SCAN's forces the forms that might be lowest, and the forms and saddles of the lowest routes, aiming at 0.03 eV/Å, on 4 k-points and with a Gaussian smearing of 0.25 eV. Those runs had no spin. It passed by those of the host's hops that the potential, corrected by the case's DFT results, put about 0.3 eV or more under their route's top. Hops in which atoms pass from site to site in a ring round the cell were left out. Each relaxed hop was traced from end to end, in steps that move no atom by more than about 1 Å, so a short one may have no points but its ends and its top. No frequencies were calculated. Each energy is a single point on 26 k-points, with a search for lower electronic states, extrapolated from a smearing of 0.15 eV. There the program solves a few k-points and interpolates to the rest, and the search's trials take a coarser mesh. The other methods are such single points on r²SCAN's deciding structures, on 26 k-points, scaled to their own volume of Al: PBEsol (300 eV, lengths × 1.0048) and RPBE (300 eV, lengths × 1.0177). Lengths, charges and moments are r²SCAN's. A route is a chain of hops that carries S on without end, at least partly along the named direction, and its migration barrier is its highest point over that defect's lowest form. A guest and its vacancy or extra atom travel together, within about half the cell's width, so routes on which they part are left out. Each activation energy counts from the lowest state in its own cell, so where the boundary binds the mover it can have a higher one than the crystal and still carry more. An activation energy adds the cost of forming that defect from the lowest state of S in the same cell, with the host's atoms taken from or given to the perfect crystal.", "known_errors": "In random cases without a gap, a second search, twice as hard and on another potential, changed the easiest direction's value by 0.03 eV on average (2% of the mean value), and by over 0.1 eV in 4 of 32, and the other direction's by 0.02 eV on average (1% of the mean value), and by over 0.1 eV in 3 of 32. In tests, mostly of metals' grain boundaries, a new search in a cell of about twice the area changed the easiest direction's value by 0.15 eV on average (8% of the mean value), and by over 0.1 eV in 7 of 12, and the other direction's by 0.13 eV on average (6% of the mean value), and by over 0.1 eV in 3 of 11. One ordered boundary or interface at 0 K isn't a real one, which is more disordered and has many routes.", "lab_check": "This sort missed its lab check, of activation energies in metals. Differences between guests in one metal were off by 0.41 eV, or 148% of their measured size. Differences between metals' self-diffusion were off by 0.50 eV, or 54% of their measured size. Most guests' measurements are of the triple product, which includes segregation, and were compared with the route's top over the guest in the perfect crystal. The median of three of our higher-energy boundaries stood for a polycrystal. Each was taken in its easiest direction, though a real polycrystal needs the harder ones too.", "clean_boundary": {"method": "r²SCAN", "crystal": "fcc", "sigma": 3, "disorientation_deg": 60.0, "energy_J_m2": 0.508, "excess_volume_A": 0.34, "work_of_separation_J_m2": 1.65, "roomiest_hole_radius_A": 2.2, "roomiest_hole_radius_in_the_bulk_A": 2.0, "repeat_in_coincidence_cells": 1, "found_by": "A search of 2,424 trials on interatomic potentials, ranked by the learned PET-MAD, varied the grains' slide, the boundary's number of atoms and its repeat, at the crystal's composition. r²SCAN relaxed the lowest candidates, and this is the lowest of those that ended soundly, or the simplest that ties with it."}, "doubts": ["Some of these results are doubtful; see the notes after them."], "in_the_perfect_crystal": [{"defect": "S on a site", "searched": {"PET-MAD": {"starts": 5, "forms": 1}, "r²SCAN": {"forms": 1}}, "forms": [{"form": "A", "S": {"neighbours_A": {"Al": [2.37, 2.38, 2.39]}, "next_atom_beyond_those_A": 2.93, "Voronoi_volume_A3": 16.3, "from_the_nearest_Al_site_A": 0.74}, "over_the_lowest_form_eV": {"r²SCAN": 0.0}}], "lowest_form_over_the_lowest_state_of_S_here_eV": {"r²SCAN": 0.0, "PBEsol": 0.0, "RPBE": 0.0}}, {"defect": "S in place of Al, with one Al vacancy", "searched": {"PET-MAD": {"starts": 20, "forms": 7, "paths": 142}, "r²SCAN": {"forms": 3, "paths": 7}}, "forms": [{"form": "A", "S": {"neighbours_A": {"Al": [2.46, 2.46, 2.46, 2.47]}, "next_atom_beyond_those_A": 3.09, "Voronoi_volume_A3": 19.3, "from_the_nearest_Al_site_A": 1.18}, "emptiest_Al_site_before_it_was_emptied": {"neighbours_A": {"Al": [2.82, 2.82, 2.82, 2.82, 2.82, 2.82, 2.82, 2.82, 2.82, 2.82, 2.82, 2.82]}, "next_atom_beyond_those_A": 3.99, "Voronoi_volume_A3": 15.9}, "nearest_atom_to_that_site_now_A": 1.64, "S_to_that_A": 1.64, "over_the_lowest_form_eV": {"r²SCAN": 0.0}}, {"form": "B", "S": {"neighbours_A": {"Al": [2.36, 2.37, 2.42]}, "next_atom_beyond_those_A": 2.95, "Voronoi_volume_A3": 16.4, "from_the_nearest_Al_site_A": 0.76}, "emptiest_Al_site_before_it_was_emptied": {"neighbours_A": {"Al": [2.82, 2.82, 2.82, 2.82, 2.82, 2.82, 2.82, 2.82, 2.82, 2.82, 2.82, 2.82]}, "next_atom_beyond_those_A": 3.99, "Voronoi_volume_A3": 15.9}, "nearest_atom_to_that_site_now_A": 2.62, "S_to_that_A": 4.6, "over_the_lowest_form_eV": {"r²SCAN": 0.53}}], "lowest_form_over_the_lowest_state_of_S_here_eV": {"r²SCAN": 0.16, "PBEsol": 0.33, "RPBE": 0.19}, "main_hops": [{"hop": 1, "between_forms": ["A", "B"], "atoms_that_move_A": [["Al", 2.59], ["S", 1.12]], "S_at_the_top": {"neighbours_A": {"Al": [2.41, 2.43, 2.46, 2.49, 2.65]}, "next_atom_beyond_those_A": 3.15, "Voronoi_volume_A3": 17.6}, "top_over_its_two_ends_eV": {"r²SCAN": [0.74, 0.22]}, "top_over_the_lowest_form_eV": {"r²SCAN": 0.74}}], "lowest_route_in_any_direction": {"hops_in_a_repeat": 10, "repeat_A": 2.83, "highest_hop": 1, "migration_barrier_eV": {"r²SCAN": 0.74, "PBEsol": 0.6, "RPBE": 0.56}}}, {"defect": "S as an interstitial, or on a site beside an interstitial Al atom", "searched": {"PET-MAD": {"starts": 63, "forms": 5, "paths": 233}, "r²SCAN": {"forms": 1, "paths": 5, "further_tops_looked_at": 6}}, "forms": [{"form": "A", "S": {"neighbours_A": {"Al": [2.2, 2.2, 2.2, 2.2]}, "next_atom_beyond_those_A": 3.33, "Voronoi_volume_A3": 14.2, "from_the_nearest_Al_site_A": 1.73}, "over_the_lowest_form_eV": {"r²SCAN": 0.0}}], "lowest_form_over_the_lowest_state_of_S_here_eV": {"r²SCAN": 1.22, "PBEsol": 1.06, "RPBE": 0.97}, "main_hops": [{"hop": 1, "between_forms": ["A", "A"], "atoms_that_move_A": [["S", 1.99]], "S_at_the_top": {"neighbours_A": {"Al": [2.19, 2.2, 2.37, 2.38]}, "next_atom_beyond_those_A": 2.73, "Voronoi_volume_A3": 13.3}, "top_over_its_two_ends_eV": {"r²SCAN": [0.37, 0.37]}, "top_over_the_lowest_form_eV": {"r²SCAN": 0.37}}], "lowest_route_in_any_direction": {"hops_in_a_repeat": 2, "repeat_A": 2.83, "highest_hop": 1, "migration_barrier_eV": {"r²SCAN": 0.37, "PBEsol": 0.28, "RPBE": 0.31}}}], "at_the_boundary": [{"defect": "S on a site", "searched": {"PET-MAD": {"starts": 26, "forms": 11}, "r²SCAN": {"forms": 4}}, "forms": [{"form": "A", "S": {"height_A": 0.26, "neighbours_A": {"Al": [2.3, 2.3, 2.38, 2.52]}, "next_atom_beyond_those_A": 3.32, "Voronoi_volume_A3": 18.9, "from_the_nearest_Al_site_A": 1.7, "Bader_charge_e": -1.82}, "over_the_lowest_form_eV": {"r²SCAN": 0.0}}, {"form": "B", "S": {"height_A": 0.33, "neighbours_A": {"Al": [2.31, 2.32, 2.37]}, "next_atom_beyond_those_A": 3.07, "Voronoi_volume_A3": 19.1, "from_the_nearest_Al_site_A": 1.33, "Bader_charge_e": -1.73}, "over_the_lowest_form_eV": {"r²SCAN": 0.03}}, {"form": "C", "S": {"height_A": 0.06, "neighbours_A": {"Al": [2.33, 2.33, 2.41, 2.44]}, "next_atom_beyond_those_A": 3.19, "Voronoi_volume_A3": 18.3, "from_the_nearest_Al_site_A": 1.11}, "over_the_lowest_form_eV": {"r²SCAN": 0.08}}], "lowest_form_over_the_lowest_state_of_S_here_eV": {"r²SCAN": 0.0, "PBEsol": 0.2, "RPBE": 0.09}}, {"defect": "S in place of Al, with one Al vacancy", "searched": {"PET-MAD": {"starts": 210, "forms": 232, "paths": 1275}, "r²SCAN": {"forms": 17, "paths": 17, "further_tops_looked_at": 53}}, "forms": [{"form": "A", "S": {"height_A": 0.05, "neighbours_A": {"Al": [2.35, 2.36, 2.42, 2.51]}, "next_atom_beyond_those_A": 3.34, "Voronoi_volume_A3": 19.6, "from_the_nearest_Al_site_A": 1.2}, "emptiest_Al_site_before_it_was_emptied": {"height_A": 1.68, "neighbours_A": {"Al": [2.7, 2.7, 2.75, 2.75, 2.76, 2.77, 2.77, 2.81, 2.81, 2.82, 2.82]}, "next_atom_beyond_those_A": 3.82, "Voronoi_volume_A3": 15.6}, "nearest_atom_to_that_site_now_A": 2.01, "S_to_that_A": 2.01, "over_the_lowest_form_eV": {"r²SCAN": 0.0}}, {"form": "B", "S": {"height_A": 0.42, "neighbours_A": {"Al": [2.36, 2.36, 2.5, 2.53]}, "next_atom_beyond_those_A": 3.18, "Voronoi_volume_A3": 19.8, "from_the_nearest_Al_site_A": 1.18}, "emptiest_Al_site_before_it_was_emptied": {"height_A": 1.68, "neighbours_A": {"Al": [2.7, 2.7, 2.75, 2.75, 2.76, 2.77, 2.77, 2.81, 2.81, 2.82, 2.82]}, "next_atom_beyond_those_A": 3.82, "Voronoi_volume_A3": 15.6}, "nearest_atom_to_that_site_now_A": 1.87, "S_to_that_A": 1.87, "over_the_lowest_form_eV": {"r²SCAN": 0.3}}, {"form": "C", "S": {"height_A": 1.54, "neighbours_A": {"Al": [2.29, 2.35, 2.51, 2.57]}, "next_atom_beyond_those_A": 3.05, "Voronoi_volume_A3": 18.3, "from_the_nearest_Al_site_A": 0.97}, "emptiest_Al_site_before_it_was_emptied": {"height_A": 1.68, "neighbours_A": {"Al": [2.7, 2.7, 2.75, 2.75, 2.76, 2.77, 2.77, 2.81, 2.81, 2.82, 2.82]}, "next_atom_beyond_those_A": 3.82, "Voronoi_volume_A3": 15.6}, "nearest_atom_to_that_site_now_A": 1.91, "S_to_that_A": 1.91, "over_the_lowest_form_eV": {"r²SCAN": 0.41}}, {"form": "D", "S": {"height_A": 1.41, "neighbours_A": {"Al": [2.33, 2.36, 2.37]}, "next_atom_beyond_those_A": 2.88, "Voronoi_volume_A3": 19.2, "from_the_nearest_Al_site_A": 1.33}, "emptiest_Al_site_before_it_was_emptied": {"height_A": 1.68, "neighbours_A": {"Al": [2.7, 2.7, 2.75, 2.75, 2.76, 2.77, 2.77, 2.81, 2.81, 2.82, 2.82]}, "next_atom_beyond_those_A": 3.82, "Voronoi_volume_A3": 15.6}, "nearest_atom_to_that_site_now_A": 1.76, "S_to_that_A": 2.62, "host_atoms_well_off_their_sites": 1, "over_the_lowest_form_eV": {"r²SCAN": 0.84}}], "lowest_form_over_the_lowest_state_of_S_here_eV": {"r²SCAN": 0.18, "PBEsol": 0.39, "RPBE": 0.24}, "main_hops": [{"hop": 1, "between_forms": ["B", "one that isn't listed"], "atoms_that_move_A": [["Al", 1.76], ["S", 0.95]], "S_at_the_top": {"height_A": 0.65, "neighbours_A": {"Al": [2.28, 2.37, 2.38, 2.41]}, "next_atom_beyond_those_A": 3.28, "Voronoi_volume_A3": 18.9, "Bader_charge_e": -1.84}, "top_over_the_lowest_form_eV": {"r²SCAN": 0.66}}, {"hop": 2, "between_forms": ["B", "C"], "atoms_that_move_A": [["Al", 2.58], ["S", 1.44]], "S_at_the_top": {"height_A": 1.34, "neighbours_A": {"Al": [2.27, 2.28]}, "next_atom_beyond_those_A": 2.54, "Voronoi_volume_A3": 18.4}, "top_over_its_two_ends_eV": {"r²SCAN": [0.38, 0.27]}, "top_over_the_lowest_form_eV": {"r²SCAN": 0.68}}, {"hop": 3, "between_forms": ["one that isn't listed", "one that isn't listed"], "atoms_that_move_A": [["Al", 3.26]], "Al_at_the_top": {"height_A": 0.04, "neighbours_A": {"S": [2.22], "Al": [2.55, 2.56, 2.64, 2.9]}, "next_atom_beyond_those_A": 3.24, "Voronoi_volume_A3": 19.4}, "top_over_the_lowest_form_eV": {"r²SCAN": 0.85}}, {"hop": 4, "between_forms": ["one that isn't listed", "one that isn't listed"], "atoms_that_move_A": [["S", 1.93]], "S_at_the_top": {"height_A": 0.25, "neighbours_A": {"Al": [2.34, 2.46, 2.53, 2.71, 2.86, 2.99, 3.0]}, "next_atom_beyond_those_A": 3.34, "Voronoi_volume_A3": 18.0}, "top_over_the_lowest_form_eV": {"r²SCAN": 0.88}}, {"hop": 5, "between_forms": ["D", "C"], "atoms_that_move_A": [["Al", 1.6], ["S", 1.5], ["Al", 0.86]], "S_at_the_top": {"height_A": 1.58, "neighbours_A": {"Al": [2.3, 2.34, 2.38]}, "next_atom_beyond_those_A": 2.8, "Voronoi_volume_A3": 16.8}, "top_over_its_two_ends_eV": {"r²SCAN": [0.15, 0.59]}, "top_over_the_lowest_form_eV": {"r²SCAN": 1.0}}], "lowest_route_along_[1-10]": {"hops_in_a_repeat": 5, "repeat_A": {"[1-10]": 2.82, "[11-1]": 0.0}, "highest_hop": 2, "migration_barrier_eV": {"r²SCAN": 0.68, "PBEsol": 0.63, "RPBE": 0.58}}, "lowest_route_along_[11-1]": {"hops_in_a_repeat": 13, "repeat_A": {"[1-10]": 0.0, "[11-1]": 6.92}, "highest_hop": 5, "migration_barrier_eV": {"r²SCAN": 1.0, "PBEsol": 0.72, "RPBE": 0.77}}}, {"defect": "S as an interstitial, or on a site beside an interstitial Al atom", "searched": {"PET-MAD": {"starts": 161, "forms": 63, "paths": 529}, "r²SCAN": {"forms": 8, "paths": 8, "further_tops_looked_at": 38}}, "forms": [{"form": "A", "S": {"height_A": 2.51, "neighbours_A": {"Al": [2.35, 2.35, 2.41, 2.43, 2.54]}, "next_atom_beyond_those_A": 3.25, "Voronoi_volume_A3": 16.1, "from_the_nearest_Al_site_A": 1.41}, "host_atoms_well_off_their_sites": 2, "over_the_lowest_form_eV": {"r²SCAN": 0.0}}, {"form": "B", "S": {"height_A": 0.24, "neighbours_A": {"Al": [2.32, 2.32, 2.38, 2.39, 2.46]}, "next_atom_beyond_those_A": 3.37, "Voronoi_volume_A3": 15.5, "from_the_nearest_Al_site_A": 1.99}, "over_the_lowest_form_eV": {"r²SCAN": 0.02}}, {"form": "C", "S": {"height_A": 0.71, "neighbours_A": {"Al": [2.3, 2.38, 2.39, 2.48, 2.49]}, "next_atom_beyond_those_A": 3.0, "Voronoi_volume_A3": 15.2, "from_the_nearest_Al_site_A": 1.85}, "over_the_lowest_form_eV": {"r²SCAN": 0.39}}, {"form": "D", "S": {"height_A": 0.36, "neighbours_A": {"Al": [2.28, 2.28, 2.32, 2.57, 2.68]}, "next_atom_beyond_those_A": 3.27, "Voronoi_volume_A3": 16.4, "from_the_nearest_Al_site_A": 1.54}, "over_the_lowest_form_eV": {"r²SCAN": 0.67}}, {"form": "E", "S": {"height_A": 0.67, "neighbours_A": {"Al": [2.28, 2.28, 2.33, 2.59, 2.73]}, "next_atom_beyond_those_A": 3.25, "Voronoi_volume_A3": 16.4, "from_the_nearest_Al_site_A": 1.39}, "host_atoms_well_off_their_sites": 2, "over_the_lowest_form_eV": {"r²SCAN": 0.77}}], "lowest_form_over_the_lowest_state_of_S_here_eV": {"r²SCAN": 0.01, "PBEsol": 0.0, "RPBE": 0.0}, "main_hops": [{"hop": 1, "between_forms": ["B", "C"], "atoms_that_move_A": [["S", 1.57]], "S_at_the_top": {"height_A": 0.6, "neighbours_A": {"Al": [2.29, 2.29, 2.36]}, "next_atom_beyond_those_A": 2.63, "Voronoi_volume_A3": 15.6}, "top_over_its_two_ends_eV": {"r²SCAN": [0.41, 0.05]}, "top_over_the_lowest_form_eV": {"r²SCAN": 0.43}}, {"hop": 2, "between_forms": ["one that isn't listed", "B"], "atoms_that_move_A": [["S", 3.01], ["Al", 1.7]], "S_at_the_top": {"height_A": 1.03, "neighbours_A": {"Al": [2.29, 2.35, 2.36, 2.37]}, "next_atom_beyond_those_A": 2.93, "Voronoi_volume_A3": 16.9}, "top_over_the_lowest_form_eV": {"r²SCAN": 0.96}}, {"hop": 3, "between_forms": ["D", "E"], "atoms_that_move_A": [["S", 3.55], ["Al", 1.1], ["Al", 1.08], ["Al", 1.06], ["Al", 1.02]], "S_at_the_top": {"height_A": 0.65, "neighbours_A": {"Al": [2.28, 2.35, 2.42, 2.43, 2.77]}, "next_atom_beyond_those_A": 3.17, "Voronoi_volume_A3": 16.8}, "top_over_its_two_ends_eV": {"r²SCAN": [0.35, 0.26]}, "top_over_the_lowest_form_eV": {"r²SCAN": 1.03}}], "lowest_route_along_[1-10]": {"hops_in_a_repeat": 2, "repeat_A": {"[1-10]": 2.82, "[11-1]": 0.0}, "highest_hop": 1, "migration_barrier_eV": {"r²SCAN": 0.43, "PBEsol": 0.38, "RPBE": 0.39}}, "lowest_route_along_[11-1]": {"hops_in_a_repeat": 4, "repeat_A": {"[1-10]": 5.65, "[11-1]": 6.92}, "highest_hop": 3, "migration_barrier_eV": {"r²SCAN": 1.03, "PBEsol": 0.98, "RPBE": 0.89}}}], "result": {"in the perfect crystal": {"carried_in_r²SCAN_by": "S in place of Al, with one Al vacancy", "activation_energy_eV": {"r²SCAN": 0.9, "PBEsol": 0.93, "RPBE": 0.76}}, "along [1-10]": {"carried_in_r²SCAN_by": "S as an interstitial, or on a site beside an interstitial Al atom", "activation_energy_eV": {"r²SCAN": 0.45, "PBEsol": 0.38, "RPBE": 0.39}}, "along [11-1]": {"carried_in_r²SCAN_by": "S as an interstitial, or on a site beside an interstitial Al atom", "activation_energy_eV": {"r²SCAN": 1.04, "PBEsol": 0.98, "RPBE": 0.89}}, "segregation_energy_eV_negative_if_bound": {"r²SCAN": -0.95, "PBEsol": -0.72, "RPBE": -0.73}, "easiest_top_over_the_lowest_state_in_the_perfect_crystal_eV": {"r²SCAN": -0.5, "PBEsol": -0.34, "RPBE": -0.34}, "easiest_direction_less_the_perfect_crystal_eV": {"r²SCAN": -0.46, "PBEsol": -0.56, "RPBE": -0.37}, "agreement": "The methods agree on the sign. In r²SCAN, PBEsol and RPBE the activation energy is lower along the boundary. They span 0.19 eV, or 34% of the largest.", "with_the_segregation_energy_counted": {"about": "That difference plus the segregation energy is the change in the activation energy of the flux of S, while it's dilute and in equilibrium with the perfect crystal. A strongly bound one soon fills its sites, and then gains less.", "easiest_direction_less_the_perfect_crystal_eV": {"r²SCAN": -1.41, "PBEsol": -1.28, "RPBE": -1.1}, "agreement": "The methods agree on the sign. In r²SCAN, PBEsol and RPBE that flux has a lower activation energy along the boundary. They span 0.31 eV, or 22% of the largest."}, "log10_rates": {"about": "The common logarithm of (kT/h) exp(−E/kT), per second, with that activation energy as E. The prefactor is assumed, and entropies and correlation are left out, so it may be off by a few powers of ten.", "at_100_C": {"easiest direction": {"r²SCAN": 6.8, "PBEsol": 7.8, "RPBE": 7.6, "spread": 1.0}, "perfect crystal": {"r²SCAN": 0.7, "PBEsol": 0.3, "RPBE": 2.6, "spread": 2.3}}, "at_400_C": {"easiest direction": {"r²SCAN": 9.8, "PBEsol": 10.3, "RPBE": 10.2, "spread": 0.5}, "perfect crystal": {"r²SCAN": 6.4, "PBEsol": 6.2, "RPBE": 7.5, "spread": 1.3}}}}, "structures": {"of": "S as an interstitial, or on a site beside an interstitial Al atom, at the boundary, relaxed in r²SCAN", "cell_A": [[5.6493, 6.9189, 0.0], [-5.6493, 6.9189, 0.0], [0.0, 0.0, 26.7754]], "boundary_at_z_A": 13.39, "symbols": "Al Al Al Al Al Al Al Al Al Al Al Al Al Al Al Al Al Al Al Al Al Al Al Al Al Al Al Al Al Al Al Al Al Al Al Al Al Al Al Al Al Al Al Al Al Al Al Al Al Al Al Al Al Al Al Al Al Al Al Al Al Al Al Al Al Al Al Al Al Al Al Al Al Al Al Al Al Al Al Al Al Al Al Al Al Al Al Al Al Al Al Al Al Al Al Al Al Al Al Al Al Al Al Al Al Al Al Al Al Al Al Al Al Al Al Al Al Al Al Al Al Al Al Al Al Al Al Al S", "lowest_form_A": [[-0.71, 11.77, 0.65], [-2.12, 9.58, 1.68], [-2.12, 13.43, 25.64], [-0.71, 8.85, 26.27], [2.12, 4.85, 0.65], [0.71, 2.66, 1.68], [0.71, 6.51, 25.64], [2.12, 1.93, 26.27], [2.12, 11.77, 0.65], [0.71, 9.58, 1.68], [0.71, 13.43, 25.64], [2.12, 8.85, 26.27], [4.94, 11.77, 0.65], [3.53, 9.58, 1.68], [3.53, 13.43, 25.64], [4.94, 8.85, 26.27], [-0.71, 7.25, 2.16], [-2.12, 11.93, 3.12], [-0.71, 9.62, 4.02], [-2.12, 7.31, 4.7], [-0.71, 11.94, 5.55], [-2.12, 9.62, 6.4], [-0.72, 7.32, 7.18], [-2.13, 11.94, 7.99], [-0.71, 9.63, 8.81], [-2.14, 7.33, 9.65], [-0.72, 11.96, 10.41], [-2.14, 9.67, 11.19], [-0.73, 7.38, 12.06], [-2.13, 12.0, 12.83], [-2.12, 9.37, 13.86], [-0.68, 11.27, 15.11], [-2.17, 13.54, 15.81], [-0.77, 8.86, 16.5], [-2.15, 11.19, 17.46], [-0.72, 13.45, 18.21], [-2.17, 8.81, 18.96], [-0.74, 11.12, 19.89], [-2.13, 13.45, 20.68], [-0.73, 8.83, 21.45], [-2.13, 11.14, 22.29], [-0.71, 13.45, 23.14], [-2.12, 8.84, 23.88], [-0.71, 11.15, 24.71], [2.12, 0.33, 2.16], [0.7, 5.01, 3.12], [2.12, 2.7, 4.02], [0.7, 0.39, 4.7], [2.11, 5.02, 5.55], [0.7, 2.71, 6.4], [2.11, 0.4, 7.18], [0.7, 5.02, 7.99], [2.11, 2.72, 8.81], [0.71, 0.41, 9.64], [2.1, 5.05, 10.41], [0.7, 2.76, 11.19], [2.1, 0.46, 12.26], [0.67, 5.08, 12.83], [0.68, 2.46, 13.86], [2.09, 4.44, 15.08], [0.71, 6.62, 15.8], [2.09, 2.08, 16.43], [0.68, 4.27, 17.46], [2.09, 6.56, 18.25], [0.71, 1.89, 18.96], [2.1, 4.21, 19.87], [0.68, 6.53, 20.68], [2.1, 1.92, 21.44], [0.7, 4.22, 22.29], [2.11, 6.53, 23.13], [0.7, 1.92, 23.88], [2.12, 4.22, 24.71], [2.12, 7.25, 2.16], [0.71, 11.93, 3.12], [2.12, 9.61, 4.02], [0.7, 7.3, 4.7], [2.12, 11.94, 5.56], [0.7, 9.62, 6.4], [2.11, 7.32, 7.16], [0.7, 11.94, 8.0], [2.11, 9.64, 8.82], [0.7, 7.33, 9.62], [2.1, 11.96, 10.42], [0.7, 9.62, 11.23], [2.1, 7.38, 12.12], [0.7, 11.83, 12.8], [0.69, 8.92, 14.02], [2.1, 11.14, 15.08], [0.14, 13.83, 14.58], [2.09, 8.85, 16.55], [0.66, 11.09, 17.49], [2.09, 13.39, 18.3], [0.66, 8.82, 19.02], [2.1, 11.12, 19.9], [0.68, 13.44, 20.72], [2.1, 8.82, 21.46], [0.7, 11.13, 22.31], [2.11, 13.45, 23.15], [0.7, 8.83, 23.88], [2.12, 11.14, 24.72], [4.94, 7.25, 2.16], [3.53, 11.93, 3.12], [4.94, 9.61, 4.02], [3.53, 7.31, 4.7], [4.94, 11.94, 5.56], [3.53, 9.62, 6.4], [4.94, 7.32, 7.18], [3.52, 11.94, 7.99], [4.93, 9.63, 8.81], [3.51, 7.33, 9.62], [4.92, 11.96, 10.41], [3.51, 9.63, 11.23], [4.92, 7.39, 12.04], [3.49, 11.83, 12.8], [3.52, 8.92, 14.01], [4.86, 11.27, 15.11], [4.02, 13.82, 14.6], [4.95, 8.86, 16.51], [3.52, 11.1, 17.49], [4.89, 13.45, 18.2], [3.52, 8.83, 19.02], [4.93, 11.13, 19.88], [3.52, 13.44, 20.71], [4.93, 8.83, 21.45], [3.52, 11.13, 22.31], [4.94, 13.45, 23.14], [3.53, 8.83, 23.88], [4.95, 11.14, 24.71], [-3.57, 6.63, 15.9]], "top_of_the_easiest_route_A": [[-0.71, 11.77, 0.65], [-2.12, 9.58, 1.68], [-2.12, 13.43, 25.64], [-0.71, 8.85, 26.27], [2.12, 4.85, 0.65], [0.71, 2.66, 1.68], [0.71, 6.51, 25.64], [2.12, 1.93, 26.27], [2.12, 11.77, 0.65], [0.71, 9.58, 1.68], [0.71, 13.43, 25.64], [2.12, 8.85, 26.27], [4.94, 11.77, 0.65], [3.53, 9.58, 1.68], [3.53, 13.43, 25.64], [4.94, 8.85, 26.27], [-0.71, 7.24, 2.16], [-2.12, 11.91, 3.12], [-0.71, 9.58, 4.02], [-2.13, 7.27, 4.7], [-0.72, 11.89, 5.55], [-2.13, 9.57, 6.4], [-0.72, 7.26, 7.15], [-2.14, 11.87, 7.99], [-0.74, 9.56, 8.82], [-2.2, 7.25, 9.53], [-0.75, 11.88, 10.43], [-2.14, 9.57, 11.3], [-0.83, 7.18, 11.81], [-2.18, 11.91, 12.86], [-2.17, 9.03, 14.07], [-0.74, 11.21, 15.09], [-2.15, 13.54, 15.7], [-0.72, 8.93, 16.64], [-2.16, 11.21, 17.48], [-0.72, 13.51, 18.2], [-2.14, 8.88, 19.05], [-0.72, 11.19, 19.89], [-2.12, 13.49, 20.7], [-0.72, 8.87, 21.48], [-2.12, 11.17, 22.31], [-0.7, 13.48, 23.15], [-2.12, 8.86, 23.89], [-0.7, 11.15, 24.72], [2.12, 0.32, 2.16], [0.71, 4.99, 3.12], [2.11, 2.66, 4.02], [0.69, 0.35, 4.69], [2.11, 4.98, 5.55], [0.7, 2.65, 6.4], [2.08, 0.34, 7.15], [0.69, 4.95, 7.98], [2.09, 2.65, 8.82], [0.67, 0.32, 9.65], [2.09, 4.94, 10.41], [0.71, 2.59, 11.24], [2.11, 0.36, 12.21], [0.67, 4.78, 12.79], [0.7, 2.03, 14.04], [2.06, 4.31, 15.08], [0.75, 6.52, 16.0], [2.09, 1.98, 16.57], [0.67, 4.24, 17.52], [2.13, 6.59, 18.31], [0.68, 1.94, 19.04], [2.11, 4.26, 19.9], [0.7, 6.56, 20.72], [2.11, 1.95, 21.48], [0.71, 4.25, 22.32], [2.12, 6.55, 23.15], [0.71, 1.93, 23.89], [2.13, 4.23, 24.72], [2.12, 7.24, 2.16], [0.7, 11.91, 3.12], [2.12, 9.58, 4.02], [0.7, 7.27, 4.69], [2.11, 11.89, 5.55], [0.69, 9.57, 6.4], [2.11, 7.26, 7.16], [0.68, 11.87, 7.99], [2.1, 9.56, 8.82], [0.71, 7.24, 9.58], [2.08, 11.87, 10.41], [0.66, 9.57, 11.19], [2.13, 7.3, 12.08], [0.67, 11.92, 12.85], [0.94, 9.38, 13.86], [2.16, 11.35, 15.13], [0.67, 13.56, 15.67], [2.09, 8.91, 16.55], [0.68, 11.21, 17.48], [2.09, 13.51, 18.23], [0.7, 8.89, 19.05], [2.1, 11.19, 19.88], [0.69, 13.49, 20.69], [2.12, 8.87, 21.48], [0.7, 11.18, 22.31], [2.12, 13.47, 23.14], [0.71, 8.86, 23.89], [2.13, 11.15, 24.72], [4.94, 7.24, 2.16], [3.52, 11.91, 3.12], [4.94, 9.58, 4.02], [3.53, 7.27, 4.7], [4.93, 11.89, 5.55], [3.52, 9.56, 6.4], [4.93, 7.26, 7.18], [3.5, 11.86, 7.97], [4.92, 9.54, 8.81], [3.51, 7.25, 9.63], [4.92, 11.82, 10.37], [3.52, 9.56, 11.24], [4.93, 7.3, 12.19], [3.49, 11.79, 12.81], [3.57, 8.94, 14.04], [4.91, 11.18, 15.08], [3.51, 13.57, 15.83], [4.91, 8.88, 16.57], [3.51, 11.18, 17.5], [4.91, 13.5, 18.27], [3.51, 8.88, 19.03], [4.93, 11.19, 19.9], [3.52, 13.49, 20.7], [4.93, 8.87, 21.47], [3.53, 11.17, 22.31], [4.94, 13.48, 23.15], [3.53, 8.85, 23.89], [4.95, 11.15, 24.72], [-0.13, 7.37, 13.98]]}, "notes_on_the_results": {"doubts": ["For S as an interstitial, or on a site beside an interstitial Al atom, at the boundary: its highest hop along [11-1] moves 5 atoms at once, by 7.8 Å in all, in a cell only 8.9 Å wide, so its barrier may depend on that width."]}, "run_times": ["search for forms and paths on the learned potential PET-MAD, 45 runs (107 to 129 atoms): 1 to 4,724 s each on 8 vCPUs (AMD EPYC 9755).", "search for forms and paths on the learned potential PET-MAD, 2 runs (127 to 129 atoms): 6,353 to 6,558 s each on 16 vCPUs (AMD EPYC 9755, Intel Xeon Platinum 8488C).", "force constants on the learned potential PET-MAD, from which DFT's optimiser starts, 25 runs (127 to 129 atoms): 43 to 228 s each on 8 vCPUs (AMD EPYC 9755).", "r²SCAN relaxations of forms, paths and saddles in the DFT code, 37 runs (127 to 129 atoms): 8 to 251 s each on one H100.", "r²SCAN single point, with a search for lower electronic states, in the DFT code, 27 runs (107 to 129 atoms): 13 to 21 s each on one H100.", "PBEsol stresses of the perfect crystal, for its lattice, in the DFT code (1 atoms): 4 s on 16 vCPUs (AMD EPYC).", "PBEsol single point, with a search for lower electronic states, in the DFT code, 15 runs (107 to 129 atoms): 11 to 19 s each on one H100.", "RPBE stresses of the perfect crystal, for its lattice, in the DFT code (1 atoms): 4 s on 16 vCPUs (AMD EPYC).", "RPBE single point, with a search for lower electronic states, in the DFT code, 15 runs (107 to 129 atoms): 11 to 22 s each on one H100.", "PBEsol single point, with a search for lower electronic states, in the DFT code (128 atoms): 16 s on one H200.", "RPBE single point, with a search for lower electronic states, in the DFT code (128 atoms): 12 s on one H200.", "r²SCAN relaxations of forms, paths and saddles in the DFT code, 20 runs (107 to 109 atoms): 35 to 1,046 s each on 8 vCPUs (AMD EPYC 9755).", "r²SCAN single point, with a search for lower electronic states, in the DFT code (108 atoms): 129 s on 16 vCPUs (Intel Xeon).", "PBEsol single point, with a search for lower electronic states, in the DFT code (108 atoms): 39 s on 8 vCPUs (AMD EPYC).", "RPBE single point, with a search for lower electronic states, in the DFT code (108 atoms): 50 s on 8 vCPUs (AMD EPYC)."]}